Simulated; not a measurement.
{"material": "MoSSe (Se–Mo–S from the bottom) on MoSSe (S–Mo–Se from the bottom), parallel, under a vertical pressure of 2 GPa", "series": ["MoSSe (Se–Mo–S from the bottom) on MoSSe (S–Mo–Se from the bottom), parallel: the vertical pressure changes"], "method": "Plane-wave PAW DFT in VASP, with static nuclei and a dipole correction, for a free-standing stack. It's relaxed in r²SCAN+rVV10 at 380 eV and 12×12 k-points, and again in each of rev-vdW-DF2, optB86b-vdW and LDA, on that method's own lattice. The lattice is the lone layer's. HSE06-D3(BJ) gives single points on the r²SCAN+rVV10 structures, at 350 eV and 9×9 k-points. Levels are generalised Kohn–Sham ones, on the mesh and the lines of symmetry, or for HSE06 on its mesh and at the main method's edges and valleys. Spin–orbit coupling is left out unless it's named, and starts with spin were tried in r²SCAN+rVV10. Each layer's type of structure is assumed, and it may never have been made in that form. The whole upper layer is shifted along the cell's long diagonal, and at each shift only its mean place in the plane is held. Each stacking keeps its symmetry, which in the hollows is threefold. Barriers and stresses are read from a Fourier series through those energies and slopes. The pressure is a constant force on the outermost atoms, whose work the energies include. Real bilayers switch by moving their walls, so the barrier gives no coercive field. The FFT grids are set by hand, so that compared runs share them, and VASP warns wherever one is under its accurate size.", "definitions": "In the eclipsed stacking the facing anions lie over each other, and the hollow ones are a third and two thirds of the cell's long diagonal from it. A stacking's letters are its planes' sites from the bottom, with capitals for the anions and a space between layers. Two layers are parallel if the sites run the same way from the first plane of each to its second. The binding energy is against the layers alone on the same lattice, per area of one interface, and a spacing is between the facing planes of atoms. The potential's step is the electrostatic potential in the vacuum above less that below, and so is positive where the dipole points up. An electron's vacuum level is that much higher below than above. The polarisation is the dipole per area, which is ε₀ times the step. The moved electrons are those that cross the middle of a gap as the layers are put together.", "known_errors": ["Against measurements, r²SCAN+rVV10's mean absolute error, as a share of their mean, is 16% for the steps of BN's and four dichalcogenides' parallel stacks of 2 to 6 layers (chiefly Wang et al., arXiv:2108.07659, and Cao et al., arXiv:2407.20303; 14 values, mostly too low; 18% in changes between like cases, with 13 of 16 the right way; mark met); 2.8% for a BN bilayer's steps up to 1.7 GPa (arXiv:2609.30491; 5 values, mostly too high; 13% in changes between like cases, with 10 of 10 the right way; mark met); 6% for the splittings at K between the layers of WSe₂ (2 values; 36% in changes between like cases, with 1 of 1 the right way; mark met); 7% for bilayers' shear modes (10 values, mostly too low; 29% in changes between like cases, with 4 of 4 the right way; mark met); 6% for their breathing modes (7 values, mostly too low; 48% in changes between like cases, with 5 of 5 the right way; mark met); 51% for a shear wall's width in WS₂ (Weston et al., arXiv:1911.12664, who don't define it; 1 value, too high; mark missed); 0.3% for hexagonal layers' lattice constants, against their bulk crystals' (11 values, mostly too high; 2.2% in changes between like cases, with 53 of 53 the right way; mark met); 1.6% for the distances between layers' middles, against their bulk crystals' (13 values, mostly too high; 3.4% in changes between like cases, with 67 of 67 the right way; mark met). The marks are our own, and were set beforehand.", "Barriers and binding energies weren't checked against measurements. In an early sample of these bilayers, the bridge's energy differs from the RPA's by 6% (40 cases, and 30% at worst) in r²SCAN+rVV10, and by 77% (40 cases, mostly above, and 124% at worst) in HSE06-D3(BJ). Neither the RPA nor HSE06-D3(BJ) has its own spacings, on which that energy depends steeply.", "The LDA has no long-range dispersion. Its binding energies in an early sample of bilayers differ from r²SCAN+rVV10's by 34% (144 cases, mostly below, and 50% at worst).", "In an early sample, Quantum ESPRESSO differs from VASP by 7% (47 cases, mostly below, and at worst −9.9 against +1.9 mV) in the step, and 11% (56 cases, mostly below, and 18% at worst) in the bridge's energy. Each such percentage is the sum of the differences' sizes over the sum of the values'. A later case can differ by more than the sample's worst.", "A Janus layer's own step differs between the codes through Quantum ESPRESSO's potentials, which were made for PBE. In one MoSSe layer its step is 11% under VASP's with PseudoDojo's and 5% over with SG15's, while harder potentials move VASP's by under 2%.", "Band edges and gaps weren't checked against measurements. These methods' gaps, HSE06's included, are usually under a free layer's quasiparticle gap."], "layers_from_the_bottom": [{"layer": "MoSSe (S–Mo–Se from the bottom)", "structure": "trigonal prismatic (H)", "r²SCAN+rVV10": {"own_lattice_constant_A": 3.236, "strain_percent": 0.0, "size_of_its_own_step_V": 0.741}}, {"layer": "MoSSe (Se–Mo–S from the bottom)", "structure": "trigonal prismatic (H)", "r²SCAN+rVV10": {"own_lattice_constant_A": 3.236, "strain_percent": 0.0, "size_of_its_own_step_V": 0.741}}], "symmetry": "The two hollow stackings are each other's mirror images, with the same energy and opposite dipoles. So only the first is listed, and the bridge and the eclipsed stacking have no vertical dipole.", "lattice_constant_A": {"r²SCAN+rVV10": 3.236, "rev-vdW-DF2": 3.228, "optB86b-vdW": 3.225, "LDA": 3.182}, "stackings": {"first hollow": {"sites": "AbA BcB", "spacing_A": {"r²SCAN+rVV10": 3.086, "rev-vdW-DF2": 3.001, "optB86b-vdW": 3.009, "LDA": 2.903}, "potential's_step_mV": {"r²SCAN+rVV10": -58.0, "rev-vdW-DF2": -62.3, "optB86b-vdW": -60.2, "LDA": -75.4, "HSE06-D3(BJ)": -57.5}, "upward_force_left_on_the_upper_layer_eV_per_A_per_cell": {"HSE06-D3(BJ)": -0.188}, "electrons_moved_up_1e12_per_cm2": {"r²SCAN+rVV10": [1.86]}, "rise_of_the_mean_potential_at_the_atoms_between_the_layers_mV": {"r²SCAN+rVV10": -54.5, "rev-vdW-DF2": -57.4, "rev-vdW-DF2 with spin–orbit coupling": -57.4, "optB86b-vdW": -55.5, "LDA": -69.0, "HSE06": -54.6}, "shear_mode_of_rigid_layers_per_cm": {"r²SCAN+rVV10": 23.2, "rev-vdW-DF2": 25.0, "optB86b-vdW": 24.8, "LDA": 27.7}, "breathing_mode_of_rigid_layers_per_cm": {"r²SCAN+rVV10": 41.9, "rev-vdW-DF2": 43.1, "optB86b-vdW": 42.7, "LDA": 44.2}, "gap_eV": {"r²SCAN+rVV10": 1.326, "rev-vdW-DF2": 1.172, "rev-vdW-DF2 with spin–orbit coupling": 1.156, "optB86b-vdW": 1.19, "LDA": 1.134, "HSE06": 1.721}, "valence_and_conduction_edges_against_the_vacuum_above_eV": {"r²SCAN+rVV10": [-5.973, -4.647], "rev-vdW-DF2": [-5.995, -4.823], "rev-vdW-DF2 with spin–orbit coupling": [-5.987, -4.83], "optB86b-vdW": [-5.958, -4.768], "LDA": [-5.958, -4.824], "HSE06": [-6.21, -4.489]}, "their_places": {"r²SCAN+rVV10": ["Γ, with 44% and 56% on the layers from the bottom", "K, with 100% and 0% on the layers from the bottom"], "rev-vdW-DF2 with spin–orbit coupling": ["Γ, with 44% and 56% on the layers from the bottom", "0.55 of the way from Γ to K, with 60% and 40% on the layers from the bottom"], "HSE06": ["Γ, with 45% and 55% on the layers from the bottom", "K, with 100% and 0% on the layers from the bottom"]}, "splitting_of_the_top_two_filled_levels_at_K_meV": {"r²SCAN+rVV10": 69.0, "rev-vdW-DF2": 76.0, "rev-vdW-DF2 with spin–orbit coupling": 77.0, "optB86b-vdW": 73.0, "LDA": 96.0, "HSE06": 70.0}}, "bridge": {"sites": "midway between the hollows", "energy_over_the_first_hollow_meV_per_cell": {"r²SCAN+rVV10": 24.33, "LDA": 31.95, "HSE06-D3(BJ)": 39.33}, "spacing_A": {"r²SCAN+rVV10": 3.183, "LDA": 3.029}, "upward_force_left_on_the_upper_layer_eV_per_A_per_cell": {"HSE06-D3(BJ)": -0.172}}, "eclipsed": {"sites": "AbA AbA", "energy_over_the_first_hollow_meV_per_cell": {"r²SCAN+rVV10": 126.13, "optB86b-vdW": 129.74, "LDA": 137.24, "HSE06-D3(BJ)": 191.26}, "spacing_A": {"r²SCAN+rVV10": 3.621, "rev-vdW-DF2": 3.564, "optB86b-vdW": 3.568, "LDA": 3.539}, "upward_force_left_on_the_upper_layer_eV_per_A_per_cell": {"HSE06-D3(BJ)": -0.134}}}, "sliding_between_the_hollows": {"change_in_the_step_from_the_first_to_the_second_mV": {"r²SCAN+rVV10": 116.1, "rev-vdW-DF2": 124.6, "optB86b-vdW": 120.5, "LDA": 150.7, "HSE06-D3(BJ)": 115.0}, "half_the_change_in_polarisation_pC_per_m": {"r²SCAN+rVV10": 0.514, "rev-vdW-DF2": 0.552, "optB86b-vdW": 0.533, "LDA": 0.667, "HSE06-D3(BJ)": 0.509}, "methods_agree_on_that_change's_sign": "yes", "barrier_from_the_lower_hollow_meV_per_cell": {"r²SCAN+rVV10": 24.33, "LDA": 31.95}, "barrier_from_the_lower_hollow_meV_per_A2": {"r²SCAN+rVV10": 2.684, "LDA": 3.644}, "largest_shear_stress_out_of_the_lower_hollow_MPa": {"r²SCAN+rVV10": 721.0, "optB86b-vdW": 809.0, "LDA": 1005.0}}, "lone_wall_between_opposite_domains": {"model": "These are worked out from each method's sliding curve and the layer's stiffness, by the continuum Frenkel–Kontorova model of two flat sheets that share the strain, and not from a cell with a wall in it. A shear wall runs along the slip, and a tensile one across it. The width is the slip over its steepest gradient.", "layer's_C11_and_C12_N_per_m": {"r²SCAN+rVV10": [132.2, 31.5], "rev-vdW-DF2": [126.2, 28.2], "optB86b-vdW": [127.1, 28.4], "LDA": [135.2, 29.4]}, "shear_wall's_energy_eV_per_nm": {"r²SCAN+rVV10": 1.14, "rev-vdW-DF2": 1.201, "optB86b-vdW": 1.191, "LDA": 1.349}, "shear_wall's_width_nm": {"r²SCAN+rVV10": 3.2, "rev-vdW-DF2": 2.95, "optB86b-vdW": 2.99, "LDA": 2.76}, "tensile_wall's_energy_eV_per_nm": {"r²SCAN+rVV10": 1.846, "rev-vdW-DF2": 1.927, "optB86b-vdW": 1.911, "LDA": 2.156}, "tensile_wall's_width_nm": {"r²SCAN+rVV10": 5.18, "rev-vdW-DF2": 4.73, "optB86b-vdW": 4.8, "LDA": 4.42}}, "r²SCAN+rVV10_along_the_long_diagonal": {"shift_from_the_eclipsed_stacking_A": [0.0, 0.934, 1.868, 2.335, 2.802], "energy_meV_per_cell": [126.13, 75.46, 0.0, 13.65, 24.33], "spacing_A": [3.621, 3.394, 3.086, 3.14, 3.183], "potential's_step_mV": [0.0, -10.4, -58.0, -37.7, 0.0]}, "r²SCAN+rVV10_structure_in_the_first_hollow": {"cell_A": [[2.802, -1.6178, 0.0], [2.802, 1.6178, 0.0], [0.0, 0.0, 24.0]], "fractional_positions": {"S": "0.0000 0.0000 0.3020; 0.3333 0.3333 0.6980", "Mo": "0.3333 0.3333 0.3653; 0.6667 0.6667 0.6347", "Se": "0.0000 0.0000 0.4357; 0.3333 0.3333 0.5643"}}, "run_times": ["r²SCAN+rVV10 relaxation in VASP, 7 runs (3 to 6 atoms): 49 to 298 s each on 8 vCPUs (AMD EPYC, Intel Xeon).", "r²SCAN+rVV10 relaxation in VASP, 4 runs (6 atoms): 282 to 434 s each on 16 vCPUs (AMD EPYC, Intel Xeon).", "r²SCAN+rVV10 single point and bands in VASP (6 atoms): 123 s on 16 vCPUs (Intel Xeon).", "r²SCAN+rVV10 single points in VASP (6 atoms): 441 s on 8 vCPUs (AMD EPYC).", "rev-vdW-DF2 relaxation in VASP, 9 runs (3 to 6 atoms): 29 to 405 s each on 8 vCPUs (AMD EPYC, Intel Xeon).", "rev-vdW-DF2 single point and bands in VASP (6 atoms): 76 s on 8 vCPUs (Intel Xeon).", "rev-vdW-DF2 single point and bands with spin–orbit coupling in VASP (6 atoms): 309 s on 16 vCPUs (AMD EPYC).", "rev-vdW-DF2 single points in VASP (6 atoms): 255 s on 8 vCPUs (AMD EPYC).", "optB86b-vdW relaxation in VASP, 9 runs (3 to 6 atoms): 31 to 466 s each on 8 vCPUs (AMD EPYC, Intel Xeon).", "optB86b-vdW single point and bands in VASP (6 atoms): 78 s on 8 vCPUs (AMD EPYC).", "optB86b-vdW single points in VASP (6 atoms): 185 s on 8 vCPUs (Intel Xeon).", "LDA relaxation in VASP, 9 runs (3 to 6 atoms): 12 to 274 s each on 8 vCPUs (AMD EPYC, Intel Xeon).", "LDA single point and bands in VASP (6 atoms): 82 s on 8 vCPUs (Intel Xeon).", "LDA single points in VASP (6 atoms): 252 s on 8 vCPUs (AMD EPYC).", "HSE06-D3(BJ) single point in VASP, 3 runs (6 atoms): 750 to 1,116 s each on 32 vCPUs (AMD EPYC, Intel Xeon).", "r²SCAN+rVV10 single points with spin in VASP (6 atoms): 451 s on 8 vCPUs (AMD EPYC).", "r²SCAN+rVV10 single points of the layers, together and alone, in VASP (6 atoms): 222 s on 8 vCPUs (AMD EPYC)."]}